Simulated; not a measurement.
{"material": "amorphous SiO₂/largely crystalline HfO₂ with an oxide layer of 75% Be and 25% Y", "family": "dipole layers between amorphous silica and largely crystalline hafnia", "design": {"dopant": "Be", "codopant": "Y", "share": 25}, "added_cations_1e14_per_cm2": {"Be": 5.44, "Y": 1.81}, "method": "Learned potentials made this structure. NEP89 quenched the two films, and PET-MAD relaxed them, and then, with every mass set to 25 u, melted the middle of the stack at 5000 K, held it at 3200 K for 4.5 ps, cooled it to 1400 K in 9 ps and then to 100 K, and relaxed it. r²SCAN at 500 eV (PAW, Γ point, dipole correction) then relaxed it for up to 12 steps, towards 0.12 eV/Å. Atoms tagged 0 stayed where the potentials put them, and those tagged 2 moved as one body. The undoped stacks' and crystalline oxides' values were calculated beforehand in the DFT code, with the same PAW files. A threshold shift is the vacuum step of a blank, which is the same stack with a layer of HfO₂, less this stack's.", "check_against_measurements": "This method missed its check: for six elements, differences between mean shifts were 0.32 V off, where 0.25 was allowed and predicting no change gives 0.44. That supports a large change's direction, and not its size. The other quantities are unchecked. No measured shift was compared for Be. Measured with Y alone, in other stacks: −0.14 V for 0.1 nm of its oxide, and −0.22 V for 0.7 nm (Zheng et al., IEEE Transactions on Electron Devices, 2022).", "limits": "There is no silicon channel, gate metal or fixed charge, and the layer was put at the interface by hand. The potentials have no explicit long-range electrostatics. PET-MAD's energies favour large dipoles more than r²SCAN's do, so it probably exaggerates differences between layers. The slab's free faces can set its gap. The melt's height is fixed by an assumed volume for each oxide, which the added thickness mostly repeats.", "note": "This is one small glass. Its step scatters from glass to glass by 0.6 to 1.2 V, depending on the layer, so only the mean of many is a prediction. A state's shares are as the DFT code divides it among the atoms, and another division would give other shares.", "zero_of_the_shifts": "The blank only adds HfO₂ to HfO₂, which should shift nothing, yet its vacuum step lies 0.26 ± 0.05 V from that of the stack with no layer, for an unknown cause. So the zero of these shifts is unsure by about that much, and those from the blank were mostly more negative than the measured ones. This layer's mean shift is negative from the blank and positive from the stack with no layer, so the calculation doesn't show which way it moves a threshold.", "threshold_shift_of_all_cells_V": {"mean": -0.084, "standard_error": 0.073, "cells": 128, "mean_from_the_stack_with_no_layer": 0.18}, "r2SCAN": {"vacuum_step_hafnia_less_silica_eV": -1.838, "slab_gap_eV": 4.089, "highest_filled_state_shares": {"O": 0.94, "Si": 0.03, "Hf": 0.01, "Be": 0.01, "Y": 0.02}, "lowest_empty_state_shares": {"O": 0.39, "Si": 0.0, "Hf": 0.61, "Be": 0.0, "Y": 0.0}, "threshold_shift_V": -0.003, "largest_force_left_eV_per_angstrom": 0.733, "dopants": {"Be": {"effective_coordination_number": 3.16, "oxygen_bond_angstrom": 1.577, "share_of_its_oxygens_on_Si": 0.67, "share_of_its_oxygens_on_Hf": 0.56}, "Y": {"effective_coordination_number": 4.14, "oxygen_bond_angstrom": 2.239, "share_of_its_oxygens_on_Si": 0.75, "share_of_its_oxygens_on_Hf": 0.25}}, "Si_O_Si_bridges": 39, "oxygens_on_one_Si": 18, "O_O_bonds": 0}, "structure_from_the_learned_potentials": {"cell_angstrom": [10.5, 10.5, 28.0], "elements": "O Si O Si O O Si Si O Si O Si O O O O Si O O O O Si Si O O O Si O O O O O Si O O O O Si O O O O Si O O Si Si Si O O O Si O O Si O O O O O O Si Si O O O O O Si Si Si Si O Hf O O Hf O O O Hf Hf O O O Hf O Hf O Hf O O Hf O O O O Hf O O O O O Hf Hf O O Hf Hf O O Hf Hf O Hf O O Hf O O O O O O O O Hf O Hf O Hf O O O O O O Hf O O O Hf Hf Hf Be Be O O Be Be O O Be Be O Y O O O O Y", "tags": "00111000011111000101011110011001010101110110101111110011011000000000001111222222211212111121222212111111212122222222212111122221112212121111211111111111111111111", "positions_angstrom": [[10.264, 2.8, 5.366], [2.263, 7.018, 6.911], [5.424, 5.03, 12.189], [5.288, 1.143, 15.511], [4.073, 8.874, 9.798], [3.798, 2.827, 8.155], [10.419, 5.594, 7.406], [8.931, 3.667, 5.875], [3.517, 6.931, 5.908], [4.372, 4.13, 13.056], [5.251, 3.439, 10.133], [3.697, 3.189, 9.695], [7.624, 4.124, 11.371], [5.888, 0.439, 16.949], [2.628, 7.058, 8.491], [5.298, 7.05, 7.731], [6.586, 6.3, 8.324], [0.819, 9.754, 14.098], [7.691, 7.498, 8.389], [8.832, 6.488, 10.577], [1.378, 5.684, 6.727], [0.488, 2.57, 13.978], [10.02, 8.839, 14.37], [9.37, 2.444, 9.903], [0.066, 0.296, 10.836], [4.754, 1.205, 6.214], [3.985, 2.627, 6.551], [6.631, 8.989, 10.432], [3.107, 2.014, 10.634], [5.816, 10.239, 8.185], [1.142, 0.468, 5.996], [2.897, 4.428, 12.528], [9.658, 3.0, 8.436], [3.106, 0.286, 12.645], [2.437, 2.69, 6.003], [0.77, 5.376, 11.606], [10.167, 6.987, 8.182], [6.17, 4.565, 10.823], [2.698, 4.438, 9.891], [3.917, 0.209, 15.485], [7.506, 3.908, 5.089], [1.554, 8.575, 10.48], [5.419, 9.788, 9.793], [3.308, 9.922, 7.306], [0.253, 2.497, 12.312], [5.055, 7.336, 6.144], [0.492, 9.575, 9.847], [9.032, 7.362, 9.283], [6.258, 5.792, 9.8], [8.456, 1.284, 12.022], [9.49, 8.883, 9.76], [2.308, 5.252, 11.252], [1.452, 8.335, 6.402], [1.031, 9.946, 8.403], [2.891, 7.801, 9.926], [5.166, 0.529, 10.879], [5.306, 8.948, 5.92], [3.107, 6.663, 11.051], [10.251, 7.389, 15.074], [5.923, 6.235, 5.278], [10.247, 4.506, 8.588], [1.723, 9.815, 6.981], [6.281, 4.722, 5.85], [6.855, 5.044, 7.339], [4.933, 3.802, 5.922], [8.547, 2.899, 7.258], [9.44, 5.187, 6.185], [0.447, 2.175, 7.851], [0.943, 2.064, 6.282], [4.836, 10.209, 6.879], [4.0, 1.269, 11.785], [9.827, 1.696, 11.26], [0.479, 4.159, 14.243], [8.971, 5.874, 14.975], [0.634, 6.426, 22.848], [0.629, 8.868, 22.91], [9.383, 2.48, 22.487], [2.379, 6.475, 20.889], [4.129, 6.425, 22.846], [2.38, 1.228, 20.905], [2.38, 7.721, 22.478], [3.891, 3.641, 17.292], [4.422, 2.531, 15.568], [9.38, 9.2, 21.096], [9.06, 0.89, 17.078], [5.882, 2.48, 22.487], [0.555, 10.401, 19.254], [5.784, 1.489, 18.849], [0.63, 5.332, 19.291], [2.366, 6.281, 18.692], [5.877, 6.479, 20.889], [9.622, 1.875, 14.59], [0.633, 5.062, 21.371], [2.38, 3.946, 21.09], [7.631, 8.868, 22.911], [0.631, 3.624, 22.906], [9.188, 5.556, 17.048], [9.38, 7.724, 22.48], [7.537, 0.207, 19.148], [2.475, 2.186, 16.936], [3.841, 7.743, 18.51], [8.112, 2.963, 18.771], [4.211, 5.293, 19.264], [9.62, 6.6, 18.72], [4.131, 10.314, 21.387], [0.726, 2.479, 18.881], [9.383, 6.476, 20.892], [7.513, 4.305, 17.451], [7.632, 10.316, 21.39], [5.882, 3.95, 21.092], [7.632, 1.182, 22.864], [2.381, 2.478, 22.488], [0.631, 10.314, 21.388], [9.384, 3.946, 21.088], [7.634, 5.062, 21.369], [0.634, 1.181, 22.864], [4.129, 8.866, 22.908], [9.532, 1.602, 18.88], [4.132, 1.18, 22.863], [4.697, 2.525, 12.742], [4.348, 7.955, 15.705], [5.888, 3.087, 17.593], [4.325, 0.039, 19.127], [5.882, 9.204, 21.1], [7.634, 3.625, 22.902], [5.881, 1.232, 20.905], [5.88, 7.722, 22.478], [8.867, 8.356, 18.22], [7.828, 9.655, 17.338], [9.11, 5.247, 13.035], [4.13, 5.062, 21.371], [2.38, 9.201, 21.096], [7.562, 5.7, 19.113], [9.382, 1.227, 20.906], [0.91, 7.718, 18.41], [7.629, 6.428, 22.842], [1.8, 1.697, 14.391], [2.285, 1.236, 18.718], [3.929, 2.528, 18.997], [5.791, 5.622, 17.106], [4.13, 3.623, 22.904], [5.439, 6.422, 15.318], [4.222, 9.311, 17.176], [5.646, 6.762, 18.817], [2.942, 1.64, 15.541], [9.363, 0.709, 15.588], [8.98, 9.696, 15.415], [2.724, 5.217, 17.096], [1.959, 0.181, 13.661], [0.147, 4.918, 12.897], [7.282, 6.869, 14.888], [9.157, 8.57, 13.042], [1.151, 9.233, 18.354], [8.61, 5.368, 11.562], [2.304, 9.926, 17.583], [7.687, 2.773, 13.595], [6.178, 8.446, 17.734], [6.529, 1.216, 14.522], [7.779, 4.092, 15.416], [4.596, 4.82, 14.501], [8.236, 9.623, 11.57]]}, "structure_after_r2SCAN": {"cell_angstrom": [10.5, 10.5, 28.0], "elements": "O Si O Si O O Si Si O Si O Si O O O O Si O O O O Si Si O O O Si O O O O O Si O O O O Si O O O O Si O O Si Si Si O O O Si O O Si O O O O O O Si Si O O O O O Si Si Si Si O Hf O O Hf O O O Hf Hf O O O Hf O Hf O Hf O O Hf O O O O Hf O O O O O Hf Hf O O Hf Hf O O Hf Hf O Hf O O Hf O O O O O O O O Hf O Hf O Hf O O O O O O Hf O O O Hf Hf Hf Be Be O O Be Be O O Be Be O Y O O O O Y", "tags": "00111000011111000101011110011001010101110110101111110011011000000000001111222222211212111121222212111111212122222222212111122221112212121111211111111111111111111", "positions_angstrom": [[10.264, 2.8, 5.366], [2.263, 7.018, 6.911], [5.715, 4.921, 12.315], [5.73, 0.628, 15.072], [4.108, 8.882, 9.807], [3.798, 2.827, 8.155], [10.419, 5.594, 7.406], [8.931, 3.667, 5.875], [3.517, 6.931, 5.908], [4.572, 3.969, 13.046], [5.239, 3.473, 10.152], [3.721, 3.157, 9.687], [7.68, 3.989, 11.066], [6.434, 0.14, 16.542], [2.628, 7.058, 8.491], [5.298, 7.05, 7.731], [6.586, 6.3, 8.324], [1.11, 9.527, 13.895], [7.691, 7.498, 8.389], [8.881, 6.365, 10.507], [1.378, 5.684, 6.727], [0.748, 2.306, 13.9], [10.318, 8.564, 13.991], [9.462, 2.395, 9.891], [0.47, 0.347, 10.79], [4.754, 1.205, 6.214], [3.985, 2.627, 6.551], [6.685, 8.856, 10.396], [3.227, 1.91, 10.596], [5.816, 10.239, 8.185], [1.142, 0.468, 5.996], [3.147, 4.41, 12.499], [9.658, 3.0, 8.436], [3.414, 0.06, 12.481], [2.437, 2.69, 6.003], [0.917, 5.237, 11.604], [10.167, 6.987, 8.182], [6.228, 4.565, 10.768], [2.73, 4.391, 9.895], [4.315, -0.221, 15.194], [7.506, 3.908, 5.089], [1.571, 8.489, 10.457], [5.508, 9.703, 9.741], [3.308, 9.922, 7.306], [0.442, 2.547, 12.198], [5.055, 7.336, 6.144], [0.506, 9.519, 9.855], [9.039, 7.4, 9.312], [6.195, 5.841, 9.816], [8.703, 1.176, 11.924], [9.476, 8.913, 9.862], [2.449, 5.232, 11.258], [1.452, 8.335, 6.402], [1.031, 9.946, 8.403], [2.932, 7.787, 9.915], [5.426, 0.495, 10.804], [5.306, 8.948, 5.92], [3.221, 6.645, 11.033], [10.628, 7.068, 14.541], [5.923, 6.235, 5.278], [10.247, 4.506, 8.588], [1.723, 9.815, 6.981], [6.281, 4.722, 5.85], [6.855, 5.044, 7.339], [4.933, 3.802, 5.922], [8.547, 2.899, 7.258], [9.44, 5.187, 6.185], [0.447, 2.175, 7.851], [0.943, 2.064, 6.282], [4.836, 10.209, 6.879], [4.202, 1.164, 11.666], [10.05, 1.596, 11.148], [0.688, 3.9, 14.178], [9.589, 5.406, 14.657], [1.17, 6.135, 22.521], [1.165, 8.577, 22.583], [9.92, 2.189, 22.16], [2.916, 6.184, 20.562], [4.666, 6.134, 22.52], [2.917, 0.937, 20.578], [2.916, 7.43, 22.152], [4.378, 3.304, 16.786], [4.951, 2.051, 15.166], [9.916, 8.909, 20.77], [9.662, 0.486, 16.797], [6.419, 2.189, 22.16], [1.058, 10.093, 18.946], [6.35, 1.256, 18.484], [1.156, 5.002, 18.973], [2.889, 5.947, 18.376], [6.414, 6.188, 20.562], [9.918, 1.535, 14.372], [1.169, 4.772, 21.044], [2.917, 3.655, 20.763], [8.168, 8.577, 22.585], [1.168, 3.334, 22.579], [9.711, 5.186, 16.727], [9.917, 7.433, 22.153], [8.078, -0.115, 18.844], [2.957, 1.859, 16.558], [4.346, 7.404, 18.143], [8.467, 2.529, 18.454], [4.742, 5.012, 18.952], [10.148, 6.252, 18.405], [4.667, 10.024, 21.061], [1.225, 2.167, 18.537], [9.92, 6.185, 20.566], [7.99, 3.996, 17.158], [8.168, 10.025, 21.063], [6.419, 3.66, 20.765], [8.169, 0.892, 22.538], [2.918, 2.187, 22.161], [1.167, 10.024, 21.061], [9.921, 3.655, 20.761], [8.171, 4.771, 21.042], [1.171, 0.89, 22.537], [4.665, 8.575, 22.581], [10.04, 1.276, 18.567], [4.669, 0.889, 22.536], [4.897, 2.409, 12.609], [5.133, 7.702, 15.396], [6.354, 2.837, 17.192], [4.894, -0.249, 18.786], [6.418, 8.913, 20.773], [8.171, 3.334, 22.575], [6.418, 0.941, 20.578], [6.417, 7.431, 22.152], [9.398, 7.988, 17.879], [8.331, 9.311, 17.079], [9.266, 4.606, 12.758], [4.667, 4.771, 21.044], [2.916, 8.91, 20.77], [8.104, 5.348, 18.826], [9.918, 0.936, 20.58], [1.426, 7.397, 18.101], [8.166, 6.137, 22.516], [2.115, 1.458, 14.145], [2.806, 0.948, 18.38], [4.454, 2.224, 18.563], [6.409, 5.412, 16.771], [4.667, 3.332, 22.577], [6.028, 6.093, 14.936], [4.752, 9.0, 16.93], [6.166, 6.457, 18.504], [3.409, 1.234, 15.213], [9.799, 0.314, 15.297], [9.28, 9.333, 15.111], [3.174, 4.861, 16.798], [2.21, -0.062, 13.403], [0.29, 4.189, 12.51], [7.855, 6.429, 14.454], [9.436, 8.544, 12.654], [1.653, 8.918, 18.056], [8.748, 5.132, 11.355], [2.824, 9.607, 17.322], [7.8, 2.648, 13.29], [6.688, 8.197, 17.575], [6.818, 0.573, 13.872], [8.155, 3.727, 15.148], [4.827, 4.438, 14.581], [7.802, 9.649, 11.996]]}, "run_times": ["melt and quench of 2 cells with the learned potential PET-MAD, 64 runs (161 atoms): 2,073 to 7,025 s each on 4 vCPUs (AMD EPYC, Intel Xeon).", "r²SCAN relaxation, 128 runs (161 atoms): 112 to 794 s each on 16 vCPUs (AMD EPYC, Intel Xeon).", "HSE06 single point, 4 runs (161 atoms): 350 to 705 s each on 16 vCPUs (AMD EPYC, Intel Xeon)."]}